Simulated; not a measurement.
{"formula": "Na2MnRh2Se6", "space_group": "C2/m", "property": "magnetic ground state among collinear orders", "method": {"name": "r²SCAN", "program": "dft", "known_error": "On insulators without a U in our tests, it told rightly whether a magnet has a net moment or is an antiferromagnet in 124 of 135, missed measured ordered moments by 0.4 μB on average, and gave an order to 9 of 22 that really have none. Its competing phases and elements may have used any of our builds. Put on one zero, their energies agreed within 0.13 meV per atom in nine of ten, but about one magnetic run in fifty ended in another state."}, "notes": ["The moments are spins alone, and a site's is that within a sphere whose radius is about 0.4 of its atom's shortest bond.", "A label such as Se1 counts that element's sites, in the structure's order.", "The nearest spins form triangles, whose three spins can't all be opposed. So a non-collinear order, which this search leaves out, may be lower."], "caution": "Some of these results are doubtful; see the notes after them.", "values": {"magnetic_order": "antiferromagnetic", "kind_of_order_is_decided_in_this_method": true, "net_moment_μB_per_formula_unit": 0.0, "site_moments_μB": {"Mn": [3.31, -3.31], "Se1": [0.06, -0.06], "Se2": [0.06, -0.06]}, "list_of_orders": [{"order": "the ground state's order (spins opposed in 2/3 of the Mn–Mn pairs at 6.40 Å and none at 7.16 Å)", "energy_meV_per_magnetic_atom": -2.3}, {"order": "spins opposed in 2/3 of the Mn–Mn pairs at 6.40 Å and all at 7.16 Å", "energy_meV_per_magnetic_atom": -1.5}, {"order": "spins opposed in none of the Mn–Mn pairs at 6.40 Å and all at 7.16 Å", "energy_meV_per_magnetic_atom": 0.0}, {"order": "parallel spins", "energy_meV_per_magnetic_atom": 0}]}, "structure": {"cell": {"a": 6.398, "b": 11.099, "c": 7.16, "beta": 107.42}, "sites": [["Na", "4g", 0, 0.1656, 0], ["Mn", "2c", 0, 0, 0.5], ["Rh", "4h", 0, 0.3322, 0.5], ["Se", "4i", 0.2675, 0, 0.3066], ["Se", "8j", 0.231, 0.1667, 0.692]], "relaxed_in": "r²SCAN", "starting_structure": "a calculated one from the Alexandria database"}, "ground_state": {"method": "r²SCAN", "program": "dft", "energy_above_hull_meV_per_atom": 23}, "notes_on_the_results": {"notes": ["By their coarse meshes of k-points, the list's energies can be several meV off.", "Spins are opposed in 2/3 of the Mn–Mn pairs at 6.40 Å and in none at 7.16 Å. The spins form alternating (110) layers, 5.3 Å apart. With its spins parallel, the net moment is 3.00 μB per formula unit, which counts the spin outside the spheres too.", "This is the lowest state found from six collinear starts. The list's distances and energies, per Mn, are from rougher runs with fewer k-points, on the structure relaxed from parallel spins. With the full k-points, and relaxed only where that promised a gain, this state lies 2.2 meV per Mn below parallel spins. Relaxing this order promised next to no gain, so its structure is the one to which the parallel start relaxed.", "Without a U, the gap in r²SCAN of a compound with moments on an open d shell can be several times too narrow."]}}